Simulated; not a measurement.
{"formula": "InBF4", "space_group": "Pmn2_1", "property": "spin–orbit splittings at the band edges", "method": {"name": "r²SCAN with spin–orbit coupling", "program": "dft", "known_error": "In our tests on 11 semiconductors with no atom heavier than tellurium, r²SCAN's split-off energies were typically 5% under the measured ones (in Carrier and Wei, arXiv:cond-mat/0403409), while its gaps are usually too narrow, and its spin splittings have had only one test against measurement (Sakano et al., arXiv:1205.3005)."}, "notes": ["The bands, and so the gap, were made self-consistent with spin–orbit coupling, with no atom moved.", "Coordinates of k are in the reciprocal axes of the conventional cell.", "The remaining notes are on the crystal's structure and ground state.", "The gap of a halide in r²SCAN is typically 25 to 35% too narrow, by our tests."], "caution": "The crystal's structure or ground state is in some doubt; see the notes after the results.", "values": {"r²SCAN_gap_without_the_coupling_eV": 4.66, "r²SCAN_gap_with_the_coupling_eV": 4.62, "valence_top_at": "zone-boundary point k = (0.5, 0, 0.5)", "conduction_bottom_at": "near k = (0.42, 0.5, 0)", "valence_spin_splitting_meV": 0, "conduction_spin_splitting_meV": 27}, "structure": {"cell": {"a": 7.422, "b": 4.93, "c": 5.549}, "sites": [["In", "2a", 0, 0.2851, 0], ["B", "2a", 0, 0.7568, 0.5025], ["F", "2a", 0, 0.4744, 0.5361], ["F", "2a", 0, 0.8783, 0.7328], ["F", "4b", 0.1533, 0.8361, 0.3737]], "relaxed_in": "r²SCAN", "starting_structure": "a calculated one from the Alexandria database"}, "ground_state": {"method": "r²SCAN", "program": "dft", "energy_above_hull_meV_per_atom": 16, "magnetic_order": "none"}, "notes_on_the_results": {"notes": ["Without the coupling, neither edge is a threefold level that lies clear of the other bands, so no split-off energy is given.", "Spins at the valence edge: the band's two branches lie within 1 meV of each other. At the zone-boundary point k = (0.5, 0, 0.5) the level is fourfold, or nearly, so no one linear coefficient describes it.", "Spins at the conduction edge: the band's two branches lie 27 meV apart. The edge lies 0.071 Å⁻¹ from the zone-boundary point k = (0.5, 0.5, 0), where time reversal makes them meet, and 25 meV lower than the band there. The mean of the two branches is lower at the edge too, and without the coupling the edge already lies 0.08 Å⁻¹ from that point. So it has been moved by something besides the splitting, and no linear coefficient describes it. Close to that point the band's branches part by 2αk, with α of 0.66 eV Å along [1 0 0] and next to nothing across it, which doesn't count as the edge's.", "The remaining notes are on the crystal's structure and ground state.", "The crystal's relaxation moved far from the starting structure.", "The crystal lies 16 meV per atom above another structure of this formula, a measured one (COD 1511123) in space group Pnma."]}, "run_times": {"this_property": ["r²SCAN+SOC single point with band energies (12 atoms, 54 k-points, with a search for the band edges over many further k-points): 28 s on 16 vCPUs (AMD EPYC)."]}}